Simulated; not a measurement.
{"material": "Rh(001) on TiSi-ended Ti₅Si₃(10−11) (Mn₅Si₃ structure)", "family": "metal films on ceramics with which they would react", "design": {"metal": "Rh(001)", "substrate": "Ti5Si3(10-11):TiSi"}, "interface": "Rh(001) on TiSi-ended Ti₅Si₃(10−11) (Mn₅Si₃ structure)", "metal_structure": "fcc", "model": "A clean film on a clean face, at 0 K. It is strained to a common cell with at least six of its atoms to a layer, and never to a smaller one or a multiple of that, even where the two lattices match, so it usually meets the face at many different sites. The work of adhesion is the work to part them, or twice the metal's surface energy if that is less. The contact angle follows from it by the Young–Dupré equation.", "method": "r²SCAN+rVV10 with PAW at 450 eV, in the DFT code. The learned potential PET-MAD searched for the face's reconstruction and the film's placing, and DFT relaxed the lowest that it found, with the ceramic's lower half held and the film's outer layers rigid. There is no dipole correction. Each material's crystal and surface energy, and an insulator's band edges, were calculated once beforehand, and aren't among this design's timed runs.", "check_against_measurements": {"summary": "This method failed its check. On 45 pairs that would react, changes in the work of adhesion were 1.3 J/m² from those of liquid drops, mostly read at second hand, where 0.45 was allowed and predicting none gives 0.94. Under half of the large changes had the right sign. The drops' works were divided by 0.78, for temperature. A real drop lies on the products of its reaction, while this film lies on the unreacted crystal. The angle was not scored, and the height and any barrier are unchecked.", "properties": {}}, "known_limit": "The work to part is the strained film's, while the metal's surface energy is the unstrained one. The contact angle, the cap on the work of adhesion and any interface energy therefore mix the two, and may be biased where the strain changes the film's area by over 5%, as it does in this cell. The size of that bias wasn't calculated.", "warnings": ["This face's ending names its highest atoms, or an ionic crystal's highest cation, which needn't make up its whole outer plane."], "caution": "Some of these results are doubtful; see the notes after them.", "work_of_adhesion_J_per_m2": 6.01, "work_to_part_J_per_m2": 6.01, "work_to_part_before_sides_relax_J_per_m2": 7.81, "work_to_part_by_PET_MAD_J_per_m2": 5.56, "given_back_as_sides_relax_J_per_m2": {"film": 1.34, "ceramic": 0.45}, "contact_angle_degrees": 17, "metal_surface_energy_J_per_m2": 3.08, "ceramic_surface_energy_mean_of_both_faces_J_per_m2": 2.6, "first_layer_above_highest_ceramic_atom_angstrom": 0.97, "first_layer_to_nearest_ceramic_atom": {"Rh–Ti": {"least_angstrom": 2.35, "mean_angstrom": 2.57, "film_atoms": 19, "film_atoms_near_the_least": 16, "near_means_within_angstrom": 0.35}, "Rh–Si": {"least_angstrom": 2.29, "mean_angstrom": 2.66, "film_atoms": 19, "film_atoms_near_the_least": 13, "near_means_within_angstrom": 0.35}}, "in_the_top_angstrom_of_a_cell_of_the_bare_face": "3 Ti and 3 Si", "area_angstrom2": 122.1, "film_principal_strains": [-0.0401, -0.0673], "angle_as_laid_between_film_shortest_in_plane_bond_and_face_shortest_repeat_degrees": 31.1, "k_mesh": [3, 2, 1], "crystals": ["Ti₅Si₃ is indexed in P63/mcm, with a = 7.432 Å, c = 5.100 Å, as DFT relaxed it. It started from the Crystallography Open Database's entry 1541130, which PET-MAD relaxed first."], "structure_relaxed_by_PET_MAD": {"cell_angstrom": [[-5.95, 6.771, 0.0], [-12.077, -6.771, 0.0], [0.0, 0.0, 29.791]], "elements": ["Ti", "Ti", "Ti", "Ti", "Si", "Si", "Ti", "Ti", "Ti", "Ti", "Si", "Si", "Ti", "Ti", "Si", "Si", "Ti", "Ti", "Ti", "Ti", "Si", "Si", "Ti", "Ti", "Ti", "Ti", "Si", "Si", "Ti", "Ti", "Si", "Si", "Ti", "Ti", "Ti", "Ti", "Si", "Si", "Ti", "Ti", "Ti", "Ti", "Si", "Si", "Ti", "Ti", "Si", "Si", "Ti", "Ti", "Ti", "Ti", "Si", "Si", "Ti", "Ti", "Ti", "Ti", "Si", "Si", "Ti", "Ti", "Si", "Si", "Ti", "Ti", "Ti", "Ti", "Si", "Si", "Ti", "Ti", "Ti", "Ti", "Si", "Si", "Ti", "Ti", "Si", "Si", "Ti", "Ti", "Ti", "Ti", "Si", "Si", "Ti", "Ti", "Ti", "Ti", "Si", "Si", "Ti", "Ti", "Si", "Si", "Rh", "Rh", "Rh", "Rh", "Rh", "Rh", "Rh", "Rh", "Rh", "Rh", "Rh", "Rh", "Rh", "Rh", "Rh", "Rh", "Rh", "Rh", "Rh", "Rh", "Rh", "Rh", "Rh", "Rh", "Rh", "Rh", "Rh", "Rh", "Rh", "Rh", "Rh", "Rh", "Rh", "Rh", "Rh", "Rh", "Rh", "Rh", "Rh", "Rh", "Rh", "Rh", "Rh", "Rh", "Rh", "Rh", "Rh", "Rh", "Rh", "Rh", "Rh", "Rh", "Rh", "Rh", "Rh", "Rh", "Rh", "Rh", "Rh", "Rh", "Rh", "Rh", "Rh", "Rh", "Rh", "Rh", "Rh", "Rh", "Rh", "Rh", "Rh", "Rh", "Rh", "Rh", "Rh", "Rh"], "positions_angstrom": [[-3.651, 2.605, 5.5], [-12.665, 2.605, 5.5], [-10.896, -4.0, 5.7], [-7.832, 2.77, 5.7], [-3.85, 0.12, 5.846], [-12.864, 0.12, 5.846], [-1.268, 0.476, 5.846], [-10.282, 0.476, 5.846], [-5.739, 4.661, 6.399], [-8.802, -2.11, 6.399], [-7.718, 0.254, 6.165], [-16.731, 0.254, 6.165], [-14.76, -1.541, 6.44], [-5.746, -1.541, 6.44], [-13.372, -3.731, 6.533], [-10.308, 3.04, 6.533], [-5.732, 1.572, 7.215], [-14.746, 1.572, 7.215], [-11.75, -1.807, 7.283], [-8.686, 4.964, 7.283], [-4.104, 3.46, 7.873], [-7.168, -3.311, 7.873], [-2.686, 1.252, 7.895], [-11.7, 1.252, 7.895], [-11.771, -4.865, 8.243], [-8.707, 1.906, 8.243], [-9.792, -0.498, 8.226], [-6.728, 6.273, 8.226], [-16.212, -0.82, 8.548], [-7.198, -0.82, 8.548], [-13.636, -0.396, 8.6], [-4.622, -0.396, 8.6], [-6.443, 3.924, 9.23], [-9.506, -2.847, 9.23], [-13.966, -2.857, 9.218], [-10.902, 3.914, 9.218], [-6.73, 1.439, 9.786], [-9.794, -5.332, 9.786], [-4.148, 1.856, 9.914], [-13.162, 1.856, 9.914], [-11.693, -0.834, 10.229], [-2.68, -0.834, 10.229], [-1.565, 1.589, 10.231], [-10.578, 1.589, 10.231], [-17.672, -0.161, 10.554], [-8.658, -0.161, 10.554], [-4.212, 4.385, 10.652], [-7.276, -2.386, 10.652], [-11.712, -3.859, 11.238], [-8.625, 2.889, 11.245], [-14.648, -0.514, 11.198], [-5.634, -0.52, 11.224], [-10.057, -1.994, 11.841], [-6.988, 4.764, 11.859], [-5.614, 2.537, 11.909], [-8.663, -4.216, 11.91], [-14.671, -3.562, 12.244], [-11.596, 3.214, 12.266], [-3.695, 0.781, 12.267], [-12.69, 0.779, 12.204], [-1.114, 0.541, 12.54], [-10.104, 0.526, 12.571], [-7.519, 0.918, 12.662], [-10.592, -5.826, 12.6], [-12.466, -1.563, 13.205], [-3.41, -1.571, 13.19], [-4.726, 5.239, 13.245], [-7.862, -1.531, 13.311], [-12.757, -4.008, 13.862], [-9.633, 2.782, 13.866], [-7.048, 3.099, 14.015], [-10.185, -3.591, 13.93], [-5.563, 0.468, 14.276], [-14.608, 0.511, 14.161], [-4.444, 2.885, 14.217], [-7.607, -3.864, 14.311], [-2.61, 1.065, 14.67], [-11.613, 1.197, 14.534], [-10.3, -1.107, 14.594], [-7.104, 5.616, 14.446], [-14.612, -2.643, 15.332], [-5.576, -2.606, 15.218], [-8.648, 0.759, 15.274], [-11.646, -5.982, 15.172], [-12.948, -0.673, 15.708], [-4.05, -0.545, 16.408], [-11.686, -2.883, 16.191], [-8.564, 4.02, 16.099], [-5.502, 4.559, 16.164], [-8.666, -2.14, 16.322], [-6.832, 1.984, 16.525], [-9.733, -4.631, 16.214], [-4.21, 2.053, 16.733], [-13.029, 1.741, 16.784], [-13.678, -4.588, 16.88], [-10.454, 2.194, 16.618], [-23.449, -4.975, 18.671], [-26.921, -5.252, 18.273], [-29.557, -5.299, 17.716], [-15.492, -0.408, 16.325], [-18.032, -3.649, 18.354], [-20.439, -1.709, 18.534], [-22.895, -2.357, 17.731], [-25.539, -2.833, 18.315], [-28.266, -2.828, 18.295], [-30.883, -3.174, 18.529], [-19.504, -0.253, 16.623], [-20.919, 0.902, 18.506], [-24.625, -0.582, 16.227], [-26.261, -0.179, 18.297], [-28.754, -0.312, 16.842], [-25.409, -7.497, 18.016], [-21.376, 4.03, 17.933], [-17.572, -6.358, 18.334], [-20.727, -4.377, 18.099], [-21.76, -5.816, 20.357], [-25.294, -6.088, 20.16], [-28.152, -6.56, 20.124], [-14.257, -1.848, 20.328], [-16.799, -2.284, 20.41], [-19.332, -2.709, 20.511], [-21.866, -3.21, 20.307], [-24.379, -3.584, 20.547], [-26.936, -4.01, 20.463], [-29.493, -4.258, 20.397], [-17.442, -1.059, 18.23], [-18.862, -0.073, 20.128], [-22.01, -0.63, 20.385], [-24.584, -1.055, 20.289], [-27.12, -1.486, 20.347], [-29.684, -1.414, 20.21], [-19.975, 2.262, 20.465], [-22.553, 1.904, 20.347], [-25.15, 1.483, 20.3], [-22.985, -4.558, 22.396], [-25.518, -4.914, 22.396], [-28.052, -5.27, 22.396], [-15.68, -0.994, 22.396], [-18.213, -1.35, 22.396], [-20.746, -1.707, 22.396], [-23.279, -2.063, 22.396], [-25.813, -2.42, 22.396], [-28.346, -2.776, 22.396], [-30.879, -3.132, 22.396], [-18.507, 1.144, 22.396], [-21.041, 0.788, 22.396], [-23.574, 0.431, 22.396], [-26.107, 0.075, 22.396], [-28.64, -0.281, 22.396], [-25.224, -7.409, 22.396], [-21.335, 3.282, 22.396], [-17.918, -3.845, 22.396], [-20.452, -4.201, 22.396], [-21.571, -5.627, 24.291], [-24.104, -5.983, 24.291], [-26.638, -6.34, 24.291], [-14.266, -2.063, 24.291], [-16.799, -2.42, 24.291], [-19.332, -2.776, 24.291], [-21.866, -3.132, 24.291], [-24.399, -3.489, 24.291], [-26.932, -3.845, 24.291], [-29.465, -4.201, 24.291], [-17.094, 0.075, 24.291], [-19.627, -0.281, 24.291], [-22.16, -0.638, 24.291], [-24.693, -0.994, 24.291], [-27.226, -1.35, 24.291], [-29.76, -1.707, 24.291], [-19.921, 2.213, 24.291], [-22.454, 1.857, 24.291], [-24.988, 1.5, 24.291]]}, "structure_relaxed_by_DFT": {"cell_angstrom": [[-5.95, 6.771, 0.0], [-12.077, -6.771, 0.0], [0.0, 0.0, 29.791]], "elements": ["Ti", "Ti", "Ti", "Ti", "Si", "Si", "Ti", "Ti", "Ti", "Ti", "Si", "Si", "Ti", "Ti", "Si", "Si", "Ti", "Ti", "Ti", "Ti", "Si", "Si", "Ti", "Ti", "Ti", "Ti", "Si", "Si", "Ti", "Ti", "Si", "Si", "Ti", "Ti", "Ti", "Ti", "Si", "Si", "Ti", "Ti", "Ti", "Ti", "Si", "Si", "Ti", "Ti", "Si", "Si", "Ti", "Ti", "Ti", "Ti", "Si", "Si", "Ti", "Ti", "Ti", "Ti", "Si", "Si", "Ti", "Ti", "Si", "Si", "Ti", "Ti", "Ti", "Ti", "Si", "Si", "Ti", "Ti", "Ti", "Ti", "Si", "Si", "Ti", "Ti", "Si", "Si", "Ti", "Ti", "Ti", "Ti", "Si", "Si", "Ti", "Ti", "Ti", "Ti", "Si", "Si", "Ti", "Ti", "Si", "Si", "Rh", "Rh", "Rh", "Rh", "Rh", "Rh", "Rh", "Rh", "Rh", "Rh", "Rh", "Rh", "Rh", "Rh", "Rh", "Rh", "Rh", "Rh", "Rh", "Rh", "Rh", "Rh", "Rh", "Rh", "Rh", "Rh", "Rh", "Rh", "Rh", "Rh", "Rh", "Rh", "Rh", "Rh", "Rh", "Rh", "Rh", "Rh", "Rh", "Rh", "Rh", "Rh", "Rh", "Rh", "Rh", "Rh", "Rh", "Rh", "Rh", "Rh", "Rh", "Rh", "Rh", "Rh", "Rh", "Rh", "Rh", "Rh", "Rh", "Rh", "Rh", "Rh", "Rh", "Rh", "Rh", "Rh", "Rh", "Rh", "Rh", "Rh", "Rh", "Rh", "Rh", "Rh", "Rh", "Rh"], "positions_angstrom": [[-3.651, 2.605, 5.5], [-12.665, 2.605, 5.5], [-10.896, -4.0, 5.7], [-7.832, 2.77, 5.7], [-3.85, 0.12, 5.846], [-12.864, 0.12, 5.846], [-1.268, 0.476, 5.846], [-10.282, 0.476, 5.846], [-5.739, 4.661, 6.399], [-8.802, -2.11, 6.399], [-7.718, 0.254, 6.165], [-16.731, 0.254, 6.165], [-14.76, -1.541, 6.44], [-5.746, -1.541, 6.44], [-13.372, -3.731, 6.533], [-10.308, 3.04, 6.533], [-5.732, 1.572, 7.215], [-14.746, 1.572, 7.215], [-11.75, -1.807, 7.283], [-8.686, 4.964, 7.283], [-4.104, 3.46, 7.873], [-7.168, -3.311, 7.873], [-2.686, 1.252, 7.895], [-11.7, 1.252, 7.895], [-11.771, -4.865, 8.243], [-8.707, 1.906, 8.243], [-9.792, -0.498, 8.226], [-6.728, 6.273, 8.226], [-16.212, -0.82, 8.548], [-7.198, -0.82, 8.548], [-13.636, -0.396, 8.6], [-4.622, -0.396, 8.6], [-6.443, 3.924, 9.23], [-9.506, -2.847, 9.23], [-13.966, -2.857, 9.218], [-10.902, 3.914, 9.218], [-6.73, 1.439, 9.786], [-9.794, -5.332, 9.786], [-4.148, 1.856, 9.914], [-13.162, 1.856, 9.914], [-11.693, -0.834, 10.229], [-2.68, -0.834, 10.229], [-1.565, 1.589, 10.231], [-10.578, 1.589, 10.231], [-17.672, -0.161, 10.554], [-8.658, -0.161, 10.554], [-4.212, 4.385, 10.652], [-7.276, -2.386, 10.652], [-11.702, -3.861, 11.223], [-8.618, 2.885, 11.248], [-14.639, -0.516, 11.178], [-5.623, -0.523, 11.2], [-10.061, -1.991, 11.841], [-6.983, 4.762, 11.873], [-5.601, 2.535, 11.9], [-8.648, -4.213, 11.903], [-14.655, -3.575, 12.222], [-11.578, 3.217, 12.251], [-3.685, 0.774, 12.26], [-12.675, 0.777, 12.195], [-1.102, 0.536, 12.538], [-10.096, 0.527, 12.56], [-7.508, 0.91, 12.649], [-10.582, -5.836, 12.571], [-12.455, -1.562, 13.194], [-3.39, -1.579, 13.172], [-4.686, 5.229, 13.234], [-7.833, -1.544, 13.284], [-12.756, -4.017, 13.866], [-9.614, 2.775, 13.864], [-7.011, 3.061, 14.034], [-10.178, -3.604, 13.898], [-5.529, 0.421, 14.222], [-14.59, 0.498, 14.105], [-4.416, 2.844, 14.183], [-7.616, -3.873, 14.339], [-2.6, 1.015, 14.657], [-11.595, 1.187, 14.544], [-10.289, -1.126, 14.543], [-7.076, 5.583, 14.414], [-14.583, -2.675, 15.32], [-5.539, -2.644, 15.186], [-8.633, 0.737, 15.218], [-11.617, -6.021, 15.138], [-12.957, -0.646, 15.689], [-4.053, -0.58, 16.483], [-11.673, -2.882, 16.133], [-8.524, 4.027, 16.098], [-5.461, 4.542, 16.106], [-8.659, -2.143, 16.27], [-6.851, 1.922, 16.572], [-9.69, -4.657, 16.118], [-4.209, 2.045, 16.684], [-12.95, 1.813, 16.832], [-13.67, -4.625, 16.842], [-10.408, 2.161, 16.637], [-23.385, -5.176, 18.712], [-26.918, -5.195, 18.2], [-29.527, -5.25, 17.639], [-15.47, -0.445, 16.263], [-18.017, -3.586, 18.302], [-20.59, -1.682, 18.506], [-23.082, -2.439, 17.685], [-25.696, -2.715, 18.388], [-28.34, -2.817, 18.286], [-30.911, -3.186, 18.473], [-19.483, -0.303, 16.61], [-20.955, 0.897, 18.467], [-24.634, -0.618, 16.144], [-26.288, -0.143, 18.19], [-28.744, -0.357, 16.801], [-25.395, -7.505, 17.98], [-21.407, 4.022, 17.89], [-17.628, -6.322, 18.268], [-20.716, -4.346, 18.124], [-21.61, -5.747, 20.382], [-25.392, -6.1, 20.111], [-28.09, -6.546, 20.054], [-14.289, -1.906, 20.275], [-16.829, -2.26, 20.354], [-19.365, -2.701, 20.432], [-21.912, -3.185, 20.279], [-24.395, -3.639, 20.438], [-26.959, -3.984, 20.419], [-29.505, -4.274, 20.336], [-17.385, -1.021, 18.164], [-18.849, -0.092, 20.029], [-22.101, -0.613, 20.341], [-24.654, -1.078, 20.231], [-27.188, -1.451, 20.287], [-29.74, -1.432, 20.178], [-19.971, 2.239, 20.408], [-22.516, 1.935, 20.308], [-25.058, 1.492, 20.285], [-23.001, -4.561, 22.34], [-25.534, -4.917, 22.34], [-28.067, -5.273, 22.34], [-15.695, -0.997, 22.34], [-18.228, -1.353, 22.34], [-20.762, -1.71, 22.34], [-23.295, -2.066, 22.34], [-25.828, -2.422, 22.34], [-28.362, -2.779, 22.34], [-30.895, -3.135, 22.34], [-18.523, 1.141, 22.34], [-21.056, 0.785, 22.34], [-23.589, 0.428, 22.34], [-26.123, 0.072, 22.34], [-28.656, -0.284, 22.34], [-25.239, -7.412, 22.34], [-21.351, 3.279, 22.34], [-17.934, -3.848, 22.34], [-20.467, -4.204, 22.34], [-21.587, -5.63, 24.234], [-24.12, -5.986, 24.234], [-26.653, -6.342, 24.234], [-14.282, -2.066, 24.234], [-16.815, -2.422, 24.234], [-19.348, -2.779, 24.234], [-21.881, -3.135, 24.234], [-24.414, -3.492, 24.234], [-26.948, -3.848, 24.234], [-29.481, -4.204, 24.234], [-17.109, 0.072, 24.234], [-19.642, -0.284, 24.234], [-22.176, -0.641, 24.234], [-24.709, -0.997, 24.234], [-27.242, -1.353, 24.234], [-29.775, -1.71, 24.234], [-19.937, 2.21, 24.234], [-22.47, 1.854, 24.234], [-25.003, 1.498, 24.234]]}, "notes_on_the_results": {"warnings": ["The first layer's atoms have moved sideways against one another by 1.0 Å in rms, so that layer has turned or rearranged under the rest of the film, and the results are for that structure. In PET-MAD this placing takes 5.56 J/m² to part, against a median of 5.38 for all 16.", "The first layer has been pulled out of shape. For 2 of its 19 Rh, the nearest atom of the film's other layers is 3.68 to 4.11 Å away, against 2.59 Å as it was laid. Parting the film just behind that layer wasn't calculated.", "The ceramic's top, from which the height is taken, is at its highest Si, and 0.27 Å above the bare face's. Of the atoms in its outer 1 Å, 4 of 6 Si have risen by 0.22 to 0.65 Å, 5 of 6 Ti have risen by 0.12 to 0.29 Å and 2 of 6 Si have sunk by 0.13 to 0.14 Å. The rest have kept their heights within 0.1 Å.", "Relaxed from where they part, the two sides would give 6.15 J/m². The work to part is less, since a side lies lower when it's relaxed as it was first made.", "The ceramic itself would cleave for less than the work of adhesion, at 5.19 J/m².", "In every placing that PET-MAD tried, some atom left its layer, so this interface is not abrupt.", "By PET-MAD's energies of known phases, these two would react, by 0.52 eV an atom. This is their contact before any new phase has grown."]}, "run_times": ["search of a film's placings with PET-MAD (172 atoms): 391 s on 16 vCPUs (Intel Xeon).", "r²SCAN+rVV10 relaxation of a slab, 6 runs (76 to 172 atoms): 64 to 2,554 s each on 16 vCPUs (AMD EPYC, Intel Xeon)."]}